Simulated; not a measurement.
{"property": "XPS core-level shifts at a defect", "host": "In₀.₅Ga₀.₅As, with In and Ga in alternate (001) planes (the real alloy is mostly random)", "formula": "InGaAs2", "space_group": "P-4m2", "defect": "Be on a site of Ga next to a vacancy of As", "symbol": "Be_Ga–v_As(0)", "charge": 0, "series": ["Core-level shifts of Be in In₀.₅Ga₀.₅As, with In and Ga in alternate (001) planes (the real alloy is mostly random)", "Core-level shifts of the host's atoms around a guest on a site of Ga next to a vacancy of As in In₀.₅Ga₀.₅As, with In and Ga in alternate (001) planes (the real alloy is mostly random)"], "method": "Every value is calculated by DFT, and not measured, in the plane-wave PAW program VASP 6.6.1. The cell has 216 sites, on a lattice from r²SCAN in our DFT code, with one mean-value k-point, a cutoff of 410 eV, a finer grid for the density than usual and the PAW files As_GW, Be_GW, Ga_GW and In. The In that gets a hole has In_d instead, whose d shell is in the valence, both with the hole and without, but not in the relaxation or the table of atoms. The start is the lowest state of this charge in an earlier search of many sites, shapes and spins, in r²SCAN and HSE06. Its relaxation is in the meta-GGA r²SCAN, as a closed shell. That state's bonds, charges and core levels are used to choose at most three atoms, within 5.5 Å of the defect. On that structure, r²SCAN, the screened hybrid HSE06 and the GGA PBEsol give each one's binding energy as the difference of two total energies (ΔSCF), without and with a whole core hole. Its electron leaves the cell, the valence electrons relax, and the atoms and the other core electrons are held. The hole has no spin, and there is no spin–orbit coupling. Such an energy holds a constant of the PAW file, so only its shift is given, from a reference in the same supercell. Our own code aligns each cell with the perfect one by its far atoms' core levels, and takes out the potential of a charged defect's images, as Kumagai and Oba's point charges (Phys. Rev. B 89, 195205) in the crystal's calculated static permittivity. Bader charges are from critic2, with the smooth valence density summed in the whole density's basins, so they can differ from all-electron ones. The warm-ups start from neutral atoms' density, which in a charged cell draws a harmless warning from VASP's mixer (BRMIX).", "definitions": "A positive shift is to a higher binding energy. It's that between two peaks of one sample, with one Fermi level, in the limit of few defects. A defect that moves the Fermi level also moves all the peaks together, which isn't counted. A charged defect's own potential is counted, with no screening by free carriers or by a nearby defect of the other sign. The initial-state part is from the Kohn–Sham core level in the ground state, and the screening part is the rest, which is negative where the electrons screen the hole better than at the reference. The final state is the one that an SCF with a closed shell reached, and there are no satellites, widths or intensities. Few atoms lie beside a dilute defect, so a shift doesn't show that its peak could be seen. A small v is a vacancy.", "lab_check": "This method missed its lab check, whose mark was a mean miss of 25%. On 36 shifts of a host's atom with one or two known bonds changed, r²SCAN's mean miss was 0.63 eV, or 56% of the measured shifts' mean size (59% in HSE06 and 52% in PBEsol). Of the 34 that were measured at 0.3 eV or more, it gave 33 the right sign and 1 almost no shift, but it gave the smaller shift of Si–H in silicon the wrong sign. All are lines of O, C, Si, Ge or As, so no metal's line was checked, and none was measured at a lone defect in a bulk crystal. They are of the same bond at a surface, at an interface or in a film, where its strain, screening and charge differ. Our shift was too large in 13 of the 14 where our defect was charged (mostly O–H), and too small in 15 of the 22 where it was neutral. On 6 shifts between two forms of a guest, mostly in heavily doped or implanted samples, r²SCAN's mean miss was 2.55 eV (89%), with every sign right. Most of that miss is from two shifts in SiO₂ between forms of opposite charge, which it made about 2.5 times too large.", "known_error": "In our tests in r²SCAN, a cell about twice as large moved 35 shifts at 16 charged defects by a mean 0.02 eV (1.5% of their mean size) and at most 0.08, and 12 shifts at 6 neutral ones by a mean 0.04 eV (6%) and at most 0.15, at a deep defect in silicon. A cutoff of 600 eV with harder PAW files for the light elements moved 20 shifts by a mean 0.01 eV (0.7%). Like atoms' core levels in the perfect cells differ by up to 0.04 eV, and mostly by under 0.01, so a shift of under 0.1 eV means little. Searching 61 defects again, with three times the random moves, found a lower state at 7 of their 183 stable charges (4%).", "notes": ["Any electrons in the empty site are counted in its neighbours' Bader charges, and can be shared out unevenly among like atoms, so only their sum is reliable.", "With one k-point, atoms that should be alike beside a deep defect in silicon can differ in their places and shifts, and the most shifted of them is the one given. This host's narrow gap probably gives it the same error.", "For Be 1s, r²SCAN's initial-state shifts are rough, and so are its screening parts. The whole shifts aren't affected.", "This PAW file for As freezes the shallow 3d shell that holds the hole, which can put its shifts off, above all beside O or F. "], "lines": [{"line": "Be 1s", "atom": "Be1", "which": "the defect's own Be", "neighbours_in_r²SCAN": "3 As at 2.21 to 2.23 Å", "Bader_charge_in_r²SCAN_e": 1.55, "against": "the line of Be_Ga(-1) in the same crystal", "shift_eV": {"r²SCAN": 0.54, "HSE06": 0.59, "PBEsol": 0.49}, "agreement_between_methods": "The three methods agree on the sign. They span 0.10 eV, or 19% of their mean size.", "alignment_and_images_included_in_r²SCAN_eV": 0.12, "reference_sites_in_r²SCAN": [{"neighbours": "4 As at 2.32 Å", "Bader_charge_e": 1.54}]}, {"line": "As 3d", "atom": "As4", "which": "the As whose bonds the defect changes most, or one of several such, which is on or near a site of its own, 2.2 Å from the nearest part of the defect", "neighbours_in_r²SCAN": "1 Be at 2.21 Å, 1 Ga at 2.46 Å and 2 In at 2.62 Å", "Bader_charge_in_r²SCAN_e": -1.06, "against": "the line of As in the perfect crystal", "shift_eV": {"r²SCAN": -0.19, "HSE06": -0.2, "PBEsol": -0.18}, "agreement_between_methods": "The three methods agree on the sign. They span 0.02 eV, or 11% of their mean size.", "parts_in_r²SCAN_eV": {"initial_state": -0.28, "screening": 0.09}, "alignment_and_images_included_in_r²SCAN_eV": -0.06, "reference_sites_in_r²SCAN": [{"neighbours": "2 Ga at 2.48 Å and 2 In at 2.63 Å", "Bader_charge_e": -0.69}]}, {"line": "In 3d", "atom": "In3", "which": "the In whose bonds the defect changes most, or one of several such, which is on or near a site of its own, 2.1 Å from the nearest part of the defect", "neighbours_in_r²SCAN": "3 As at 2.68 to 2.75 Å and 1 In at 3.02 Å", "Bader_charge_in_r²SCAN_e": 0.5, "against": "the line of In in the perfect crystal", "shift_eV": {"r²SCAN": -0.06, "HSE06": -0.03, "PBEsol": -0.07}, "agreement_between_methods": "The three methods agree that it's within 0.1 eV of zero. They span 0.04 eV.", "parts_in_r²SCAN_eV": {"initial_state": 0.04, "screening": -0.1}, "alignment_and_images_included_in_r²SCAN_eV": -0.06, "reference_sites_in_r²SCAN": [{"neighbours": "4 As at 2.63 Å", "Bader_charge_e": 0.71}]}], "structure_in_r²SCAN": {"shape": "One Be lies 0.61 Å from a 4-fold site of Ga, with 3 As at 2.21 to 2.23 Å. A 4-fold site of As is empty, 3.09 Å from the Be. Of the host's other atoms, these have drawn together: In–In from 4.15 to 3.02 Å.", "largest_force_eV_per_Å": 0.03, "triplet_above_the_closed_shell_at_this_structure_and_k_point_eV": 1.2, "references": {"Be_Ga(-1)": "One Be lies on a 4-fold site of Ga, with 4 As at 2.32 Å."}, "primitive_cell_Å": ["4.1530 0.0000 0.0000", "0.0000 4.1530 0.0000", "0.0000 0.0000 5.9224"], "supercell_matrix": [[3, -3, 0], [3, 3, 0], [0, 0, 3]], "nearest_image_Å": 17.6}, "run_times": ["r²SCAN relaxation in VASP, with core levels and a triplet's single point, 2 runs (215 to 216 atoms): 878 to 1,552 s each on 16 vCPUs (AMD EPYC).", "r²SCAN relaxation of the perfect cell in VASP, with core levels (216 atoms): 1,506 s on 16 vCPUs (AMD EPYC).", "r²SCAN single point in VASP, and its Bader charges in critic2, 3 runs (215 to 216 atoms): 931 to 1,068 s each on 16 vCPUs (AMD EPYC, Intel Xeon).", "r²SCAN single points without a core hole and with each, in VASP, from a semilocal warm-up, 5 runs (215 to 216 atoms): 1,099 to 3,014 s each on 16 vCPUs (AMD EPYC, Intel Xeon).", "HSE06 single point without a core hole, in VASP, from a semilocal warm-up, 5 runs (215 to 216 atoms): 2,045 to 3,512 s each on 16 vCPUs (AMD EPYC, Intel Xeon).", "HSE06 single point with a core hole, in VASP, from a semilocal warm-up, 6 runs (215 to 216 atoms): 1,735 to 5,482 s each on 16 vCPUs (AMD EPYC, Intel Xeon).", "PBEsol single points without a core hole and with each, in VASP, from a semilocal warm-up, 5 runs (215 to 216 atoms): 655 to 1,661 s each on 16 vCPUs (AMD EPYC, Intel Xeon).", "PBEsol single point without a core hole, in VASP, from a semilocal warm-up (216 atoms): 262 s on 16 vCPUs (AMD EPYC)."]}